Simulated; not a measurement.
{"formula": "BN2H7", "space_group": "Pbcn", "property": "orbital make-up of the electronic states", "method": {"name": "r²SCAN+rVV10, with Löwdin's projections of the states", "program": "our DFT code", "known_error": "In our tests on 61 crystals, our DFT code and VASP agreed within 0.05 eV on a centre and 1 point on a share nine times in ten, but another choice of orbitals often changes a share by 10 to 60% of itself, and typically moves a centre by 0.1 eV, or by 0.3 for an early metal's d and 0.7 for a metal's p."}, "notes": ["Our DFT code projects the states on free atoms' orbitals, made orthogonal by Löwdin's method, and our own script averages over energy, so counts and shares are approximate.", "A shell's centre is the mean energy of the middle 80% of its filled states, over all its element's atoms, and its marks are the means around their 10% and 90% points. Its count includes its share of the bonds, so a formally empty shell has one too.", "What a shell has below the lowest energy that is counted, as in the 2s bands of N, O and F, is left out, so its count can be short.", "Energies are from the valence-band top, and states are counted down to −12 eV. A shell may have gaps between its marks, so its centre is a mean and needn't be a level. Weight in a distant band can pull a mark far out, and the centre too.", "The shares of the highest filled and the lowest empty state are means over any states that are degenerate with them. Those within 0.3 eV can differ, since a flatter band nearby can outweigh that state.", "The rest of the states lies in shells that aren't named, such as most elements' outer s, or in no orbital, as between the atoms.", "The remaining notes are on the crystal's structure and ground state.", "In a crystal of molecules, the gap in r²SCAN+rVV10 was typically 35 to 45% narrower than by G₀W₀ in our tests."], "values": {"filled_shells": {"B 2p": {"electrons_per_atom": 2.5, "centre_eV": -1.35, "lower_mark_eV": -3.9, "upper_mark_eV": -0.5}, "N 2p": {"electrons_per_atom": 3.8, "centre_eV": -5.1, "lower_mark_eV": -7.9, "upper_mark_eV": -0.5}, "H 1s": {"electrons_per_atom": 0.7, "centre_eV": -3.49, "lower_mark_eV": -7.8, "upper_mark_eV": -0.6}}, "shares_within_0.3_eV_of_the_valence_band_top_percent": {"N 2p": 55, "H 1s": 23, "B 2p": 16, "the rest": 6}, "shares_within_0.3_eV_of_the_conduction_band_bottom_percent": {"H 1s": 39, "B 2p": 17, "N 2p": 6, "the rest": 38}, "shares_of_the_highest_filled_state_percent": {"N 2p": 61, "H 1s": 20, "B 2p": 13, "the rest": 7}, "shares_of_the_lowest_empty_state_percent": {"H 1s": 38, "B 2p": 17, "N 2p": 6, "the rest": 38}}, "structure": {"cell": {"a": 12.808, "b": 4.861, "c": 9.343}, "sites": [["B", "8d", 0.108, 0.1253, 0.1013], ["N", "8d", 0.1379, 0.1169, 0.9372], ["N", "8d", 0.1562, 0.3883, 0.8792], ["H", "8d", 0.035, 0.2848, 0.114], ["H", "8d", 0.0802, 0.0206, 0.88], ["H", "8d", 0.0824, 0.1084, 0.6338], ["H", "8d", 0.0928, 0.5031, 0.9075], ["H", "8d", 0.155, 0.3729, 0.7703], ["H", "8d", 0.1833, 0.204, 0.1683], ["H", "8d", 0.2077, 0.011, 0.9218]], "relaxed_in": "r²SCAN+rVV10", "starting_structure": "a measured one from the Crystallography Open Database"}, "ground_state": {"method": "r²SCAN+rVV10", "program": "our DFT code", "energy_above_hull_meV_per_atom": 247, "magnetic_order": "none"}, "notes_on_the_results": {"notes": ["The remaining notes are on the crystal's structure and ground state.", "Its volume ends 7% smaller than in the measured structure from which it began. The calculation leaves out thermal and zero-point expansion."]}, "run_times": {"this_property": ["Our DFT code, r²SCAN+rVV10 single point with density of states (80 atoms, 45 k-points, 360-point k-mesh for the density of states): 90 s on 16 vCPUs (Intel Xeon)."]}}